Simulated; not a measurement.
{"step": "NH3* + O* → NH2* + OH*", "face": "C54-TiSi₂(131)", "about": "Part of a network of reactions for the thermal atomic layer deposition of TiSi2 on itself. The slab was cut from the crystal at rev-vdW-DF2's lattice (a = 4.805, b = 8.267, c = 8.541 Å), and is 7.5 Å thick, with its lowest 50% of atoms held and Si and Ti outermost. In rev-vdW-DF2 its surface energy is 10% above that of the lowest face that was tried, (111), at chemical potentials midway between those of the film's equilibria with its two neighbouring solids. In rev-vdW-DF2's tests of this slab with Cl, CO and an adatom, a finer k-mesh than the energies' moved an energy of adsorption by up to 0.01 eV (0.8%), a wider cell (where the site was the same) by 0.008 eV (0.5%), and more held layers by 0.01 eV (0.7%), where the percentages are of those energies' mean size. By rev-vdW-DF2's static energies this ending would take up more Si even at the film's Si-poor limit, so a lone fragment here binds to a face that would probably be partly covered. The film is taken to be this form of the crystal, though it may grow in another, or be amorphous.", "method": "Plane-wave PAW DFT in our DFT code. rev-vdW-DF2 made the structures and vibrations, from starts that learned potentials proposed, and r²SCAN+rVV10, optB88-vdW and RPBE are single points on those structures. optB88-vdW is close kin to rev-vdW-DF2, so their agreement shows little, and RPBE has no dispersion, so it binds large fragments too weakly. A star marks what is adsorbed. Each fragment is alone in its cell on a clean face, where a film that grows is crowded and rough. Energies are electronic, with no zero-point energy unless they say so. The slab is Ti24Si48, with its lowest 36 atoms held, in a cell of 1.11 nm² by 22.5 Å, with a dipole correction. Its k-mesh is 2×2 shifted for structures and 3×3 shifted for energies, which are extrapolated from a Gaussian smearing of 0.2 eV. Each energy had a search for lower electronic states. rev-vdW-DF2's also tested for a magnet, and the other methods have spin only where it found one. Wavenumbers are with the slab held still, so by the reduced mass the stretch of a bond to one of its atoms is too low, by up to about half where that atom is much the lighter. Reactants and products are each at their lowest found, and apart, from runs that aren't among those timed here. Atoms count as bonded within 1.22 times the sum of their covalent radii plus 0.1 Å, and hollows of different stacking aren't told apart.", "search": "The learned potential PET-MAD began 18 scans and 40 guesses with the bonds half made, and refined the lowest, which it also tried at 24 other places. Another learned potential climbed from 32 copies of the lowest tops. DFT tried 3 of the lowest paths, and a lower one may exist. Moves between sites and conformers are taken to be faster than the step. One calculator jumped between all these structures, which is the likely cause of any warning on its trajectory's energy.", "known_errors": ["Against 15 barriers of small molecules on Ru, Rh, Ir and NiAl, derived from measurements (three are those of functionals that match molecular beams, one of them RPBE), the mean absolute error was 0.41 eV (46% of the mean size) in rev-vdW-DF2, 0.50 (55%) in r²SCAN+rVV10, 0.35 (39%) in optB88-vdW and 0.16 (18%) in RPBE. On average rev-vdW-DF2 put the 7 from the gas 0.56 eV (77%) too low, the 5 splittings on the surface 0.29 eV (31%) too low and the 3 recombinations 0.28 eV (22%) too high. In rev-vdW-DF2, 29 differences between them of over 0.2 eV (0.87 on average) were 58% off, and 86% had the right sign. So rev-vdW-DF2 missed our pass mark (0.2 eV and 25%, with differences under 50% off and 85% right in sign). RPBE met it. Trends between faces are barely tested. No measured case had a halogen, a precursor or a large ligand, or was on Mo or a silicide.", "A random 162 steps were searched again on PET-MAD alone, about three times as hard and from another seed. In rev-vdW-DF2 its top was over 0.1 eV lower (about 14% of a typical barrier) in 24, and that much higher in 11. Only 10 of the lower ones were converged saddles that lead to the products, and those were at most 0.5 eV lower.", "As a test of the program alone, VASP made r²SCAN+rVV10 single points on the same structures for 1099 steps of smaller fragments without spin. Its barriers differed from our DFT code's by a mean 0.004 eV (0.6% of their mean size), and by at most 0.03."], "outcome": "The top is a saddle that was converged on DFT's forces, with a negative curvature along its mode. DFT relaxations from its two sides gave the structures before and after it. Those could stop at 0.05 eV/Å, so either may be a shelf and no true minimum.", "top_above_the_reactants_eV": {"rev-vdW-DF2": 1.24, "r²SCAN+rVV10": 1.37, "optB88-vdW": 1.24, "RPBE": 1.32, "range": "0.13 eV, 10% of their mean size (0.13 eV without RPBE)"}, "reaction_energy_eV": {"rev-vdW-DF2": 0.73, "r²SCAN+rVV10": 0.84, "optB88-vdW": 0.73, "RPBE": 0.7, "range": "0.14 eV, 19% of their mean size (0.11 eV without RPBE)", "signs": "agree"}, "rates": {"about": "By transition-state theory, at kT/h over the highest in free energy of the top and the two sides, with no tunnelling, diffusion or count of equivalent paths. Where two fragments meet, a constant is per site, and is to be multiplied by both coverages. The adsorbate's atoms vibrate harmonically on a rigid slab, with imaginary modes and those under 50 cm⁻¹ raised to that, which understates the entropy of what is loosely bound.", "°C": [200, 300, 400], "forward": {"rev-vdW-DF2_zero_point_change_to_the_top_eV": -0.09, "rev-vdW-DF2_prefactor_over_the_top_at_300_°C_per_s": "4.2e+11", "log10_rate_constant_per_s": {"rev-vdW-DF2": [-0.6, 1.5, 3.0], "r²SCAN+rVV10": [-2.0, 0.3, 2.0], "optB88-vdW": [-0.6, 1.6, 3.0], "RPBE": [-1.5, 0.8, 2.4], "range": [1.4, 1.3, 1.0], "range_without_RPBE": [1.4, 1.3, 1.0]}}, "backward": {"rev-vdW-DF2_zero_point_change_to_the_top_eV": -0.03, "rev-vdW-DF2_prefactor_over_the_top_at_300_°C_per_s": "6.6e+11", "log10_rate_constant_per_s": {"rev-vdW-DF2": [6.7, 7.6, 8.2], "r²SCAN+rVV10": [6.5, 7.4, 8.0], "optB88-vdW": [6.8, 7.7, 8.3], "RPBE": [5.6, 6.6, 7.4], "range": [1.2, 1.1, 0.9], "range_without_RPBE": [0.3, 0.3, 0.3]}}}, "in_rev-vdW-DF2": {"apart": {"NH3*": "N to 1 Ti", "O*": "O to 1 Si and 2 Ti", "NH2*": "N to 1 Si and 1 Ti", "OH*": "O to 1 Ti"}, "along_the_path": {"before": {"eV_against_the_top_on_the_structures_mesh": -0.83, "parting_N1–H4_Å": 1.03, "forming_H4–O5_Å": 2.5, "bonded": "N to 1 Ti; O to 1 Si and 1 Ti"}, "top": {"eV_against_the_top_on_the_structures_mesh": 0.0, "parting_N1–H4_Å": 1.76, "forming_H4–O5_Å": 1.04, "bonded": "N to 1 Ti; O to 1 Si and 1 Ti"}, "after": {"eV_against_the_top_on_the_structures_mesh": -0.07, "parting_N1–H4_Å": 3.01, "forming_H4–O5_Å": 0.98, "bonded": "N to 1 Ti; O to 1 Si and 1 Ti"}}, "at_the_top": {"bonds_to_the_slab_Å": {"N1–Ti(s)": [2.02], "O5–Si(s)": [1.78], "O5–Ti(s)": [2.11]}, "own_bonds_Å": {"N1–H2": 1.02, "N1–H3": 1.03, "H4–O5": 1.04}, "bader_charge_e": -1.37, "bader_charges_e": {"N1": -1.23, "H2": 0.35, "H3": 0.34, "H4": 0.58, "O5": -1.41}, "work_function_eV": {"clean": 4.38, "with_it": 4.28}, "d_band_centre_of_the_bonded_atoms_when_clean_eV": 0.95, "largest_move_of_a_slab_atom_Å": 0.25, "wavenumbers_cm-1": "70i 138 222 291 422 438 495 521 535 1033 1234 1466 2313 3346 3437", "structure_Å": "N1 0.00 0.00 1.85; H2 -0.75 0.39 2.44; H3 0.67 -0.47 2.47; H4 0.85 1.50 1.47; O5 1.34 2.37 1.18; Ti(s) -0.47 -0.88 0.09; Si(s) 0.43 3.39 0.05; Ti(s) 3.06 2.25 -0.05"}}, "run_times": ["a search for a fragment's poses with the learned potential PET-MAD (76 atoms): 159 s on 16 vCPUs (Intel Xeon).", "a search for a step's saddles with the learned potential PET-MAD (77 atoms): 1,372 s on 16 vCPUs (AMD EPYC).", "rev-vdW-DF2 search for a saddle and its ends in our DFT code, with the learned potential PET-MAD choosing the steps (77 atoms): 1,349 s on 16 vCPUs (Intel Xeon).", "rev-vdW-DF2 relaxation of a slab in our DFT code (72 atoms): 31 s on 16 vCPUs (AMD EPYC).", "rev-vdW-DF2 single point on a slab in our DFT code, with a search for lower electronic states, 3 runs (72 to 77 atoms): 17 to 215 s each on 16 vCPUs (AMD EPYC, Intel Xeon).", "r²SCAN+rVV10 single point on a slab in our DFT code, with a search for lower electronic states, 2 runs (72 to 77 atoms): 97 to 115 s each on 16 vCPUs (AMD EPYC).", "optB88-vdW single point on a slab in our DFT code, with a search for lower electronic states, 2 runs (72 to 77 atoms): 41 to 85 s each on 16 vCPUs (AMD EPYC, Intel Xeon).", "RPBE single point on a slab in our DFT code, with a search for lower electronic states, 2 runs (72 to 77 atoms): 34 to 38 s each on 16 vCPUs (AMD EPYC, Intel Xeon).", "searches for saddles and their ends with a learned potential, and not DFT (77 atoms): 28 s on one shared H100.", "rev-vdW-DF2 force constants of an adsorbate by finite differences in our DFT code (77 atoms): 332 s on 16 vCPUs (AMD EPYC)."]}